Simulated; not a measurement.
{"formula": "YFeRuB2", "space_group": "I-4m2", "property": "Bader charges", "method": {"name": "r²SCAN, with Bader's analysis of the density", "program": "our DFT code", "known_error": "In our tests on over 100 crystals, our DFT code's and VASP's mean charges of an element differed by 0.01 e in the median, and by about 0.3 e at most, in perchlorates, where our DFT code's match a calculation with all the electrons."}, "notes": ["A Bader charge is not an oxidation state: in a salt it's usually smaller, and in an alloy it also counts how the atoms share the space.", "Our own script averages the atoms' charges, and gives any maximum of the density on a bond between two like atoms of a non-metal or metalloid to those atoms.", "Electrons between the atoms, as in an electride, count as an atom's unless the density has a maximum there.", "The remaining notes are on the crystal's structure and ground state.", "r²SCAN puts the magnetic metals Cr, Fe and Co too low in energy beside many of their compounds, so one that has been made can seem unstable, most of all where that element is among its competing phases.", "r²SCAN can give a metal moments that are too large, or that the real one lacks, and can choose the wrong order."], "values": {"mean_charges_e": {"Y": 1.78, "Fe": 0.31, "Ru": -0.52, "B": -0.78}, "mean_basin_volumes_Å3": {"Y": 14.0, "Fe": 11.1, "Ru": 16.2, "B": 11.9}}, "structure": {"cell": {"a": 3.638, "c": 9.846}, "sites": [["Y", "2a", 0, 0, 0], ["Fe", "2c", 0, 0.5, 0.25], ["Ru", "2d", 0, 0.5, 0.75], ["B", "4e", 0, 0, 0.3638]], "relaxed_in": "r²SCAN", "starting_structure": "a calculated one from the Alexandria database"}, "ground_state": {"method": "r²SCAN", "program": "our DFT code", "energy_above_hull_meV_per_atom": 94, "magnetic_order": "ferromagnetic"}, "run_times": {"this_property": ["Our DFT code, r²SCAN single point with Bader charges (5 atoms, 1,568 k-points, spin-polarised): 47 s on 4 vCPUs (AMD EPYC)."]}}